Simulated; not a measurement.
{"formula": "Co4Ni2Pd3", "space_group": "C2/m", "property": "relaxed structure and formation energy", "method": {"name": "r²SCAN", "program": "dft", "known_error": "On magnetic metals in our tests, it missed measured formation enthalpies by 0.08 eV per atom and volumes by 2% on average. Its competing phases and elements may have used any of our builds. Put on one zero, their energies agreed within 0.13 meV per atom in nine of ten, but about one magnetic run in fifty ended in another state."}, "notes": ["A learned potential took the relaxation's first steps, and DFT finished it. No distortion of lower symmetry was looked for, except any that an order of spins or orbitals brings, so the crystal may be unstable against one.", "The hull is built from a list of measured and predicted phases of these elements, in the same method. Most of those were relaxed by a learned potential and then loosely by DFT, which in a few left the potential's cell as it was.", "In our tests the cohesive energies of 22 transition metals missed by 0.4 eV per atom on average, and a compound carries its elements' errors in proportion.", "The states at the Fermi level are averaged over about 0.1 eV.", "A label such as Co1 counts that element's sites, in the structure's order.", "The formation energy is relative to ferromagnetic fcc Co (lower in r²SCAN than its usual form), ferromagnetic fcc Ni and fcc Pd (ferromagnetic in r²SCAN, unlike the real metal; the moments lower that metal by about 10 meV per Pd atom).", "Our list of phases has no other structure of this formula, so none was compared.", "r²SCAN puts the magnetic metals Cr, Fe and Co too low in energy beside many of their compounds, so one that has been made can seem unstable, most of all where that element is among its competing phases. In our tests, the formation energies of CoSb, Co₂P, Zr₂Co, HfCo₂, FeGe, FeSi and Cr₃Si lay about 0.1 to 0.2 eV per atom above measured ones, but those of Pt's alloys with Cr or Fe (CrPt₃, FePt, FePt₃ and Fe₃Pt) lay about as far below.", "r²SCAN can give a metal moments that are too large, or that the real one lacks, and can choose the wrong order."], "values": {"formation_energy_eV_per_atom": 0.045, "energy_above_hull_meV_per_atom": 70, "cohesive_energy_eV_per_atom": 4.46, "band_gap_eV": 0.0, "states_at_fermi_level_per_eV_per_atom": 0.71, "unenhanced_sommerfeld_coefficient_mJ_per_K2_per_mol_of_atoms": 1.68, "density_g_per_cm3": 10.12, "volume_Å3_per_atom": 12.26, "magnetic_order": "ferromagnetic", "kind_of_order_is_decided_in_this_method": true, "net_moment_μB_per_formula_unit": 10.12, "dimensions_of_bonding": 3, "is_polar": false, "nearest_neighbours_Å": {"Co–Co": 2.38, "Co–Ni": 2.46, "Ni–Pd": 2.5}, "neighbours": {"Co1": "4 Co (1 at 2.38, 2 at 2.53 and 1 at 2.84 Å), 3 Ni (2 at 2.48 and 1 at 2.62 Å) and 5 Pd (1 at 2.61, 2 at 2.62 and 2 at 2.69 Å) [cuboctahedron]", "Co2": "5 Co (1 at 2.38, 2 at 2.42 and 2 at 2.53 Å), 3 Ni (1 at 2.46 and 2 at 2.59 Å) and 4 Pd (2 at 2.67, 1 at 2.68 and 1 at 2.73 Å) [cuboctahedron]", "Ni": "6 Co at 2.46 to 2.62 Å, 4 Pd (1 at 2.50, 2 at 2.58 and 1 at 2.61 Å) and 2 Ni at 2.61 Å [cuboctahedron]", "Pd1": "2 Ni at 2.61 Å, 6 Co (2 at 2.61 and 4 at 2.67 Å) and 4 Pd at 2.62 Å [cuboctahedron]", "Pd2": "3 Ni (1 at 2.50 and 2 at 2.58 Å), 3 Pd (1 at 2.60 and 2 at 2.62 Å) and 6 Co at 2.62 to 2.73 Å [cuboctahedron]"}, "lowest_mixture_of_other_formulas": [{"formula": "Co2NiPd6", "space_group": "Fmmm", "share_of_atoms": 0.5, "formation_energy_eV_per_atom": -0.027, "structure_is_by_analogy": true}, {"formula": "Co3Ni", "space_group": "P6_3/mmc", "share_of_atoms": 0.333, "formation_energy_eV_per_atom": -0.021, "structure_is_from": "the Materials Project"}, {"formula": "CoNi", "space_group": "Pmma", "share_of_atoms": 0.167, "formation_energy_eV_per_atom": -0.024, "structure_is_from": "our own calculations"}], "energy_above_that_mixture_meV_per_atom": 70}, "structure": {"cell": {"a": 10.929, "b": 3.663, "c": 5.811, "beta": 108.39}, "sites": [["Co", "4i", 0.1229, 0, 0.6812], ["Co", "4i", 0.3225, 0, 0.0013], ["Ni", "4i", 0.2257, 0, 0.3311], ["Pd", "2a", 0, 0, 0], ["Pd", "4i", 0.4387, 0, 0.6591]], "relaxed_in": "r²SCAN", "before_relaxation": {"source": "a calculated one from the Alexandria database", "space_group": "C2/m", "cell": {"a": 10.981, "b": 3.684, "c": 5.902, "beta": 108.12}, "sites": [["Co", "4i", 0.1234, 0, 0.6797], ["Co", "4i", 0.3231, 0, 0.0008], ["Ni", "4i", 0.2267, 0, 0.3305], ["Pd", "2a", 0, 0, 0], ["Pd", "4i", 0.4404, 0, 0.6605]]}}, "run_times": {"relaxation_and_ground_state": ["The learned potential PET-OMat, first guess at the structure, which DFT may not use (9 atoms): 13 s on 4 vCPUs (AMD EPYC).", "r²SCAN single point, 2 runs (9 atoms): 14 s (100 k-points, spin-polarised) and 18 s (432 k-points, light settings) on 4 vCPUs (AMD EPYC).", "r²SCAN single point, 35 runs (spin-polarised): from 9 s (9 atoms, 432 k-points, light settings) to 3.5 min (18 atoms, 216 k-points, light settings) on 16 vCPUs, summing to 27 min.", "r²SCAN relaxation, 3 runs (spin-polarised): from 18 s (9 atoms, 360 k-points, 7 steps) to 55 s (18 atoms, 180 k-points, 6 steps) on 16 vCPUs (AMD EPYC), summing to 97 s.", "r²SCAN single point, 4 runs (spin-polarised, light settings): from 1.7 min (18 atoms, 216 k-points) to 7.0 min (9 atoms, 432 k-points) on 16 vCPUs (AMD EPYC), summing to 16 min.", "r²SCAN single point with band energies, 2 runs (9 atoms, 784 k-points, spin-polarised): 36 s (bands at 270 k-points) and 38 s (bands at 269 k-points) on 16 vCPUs (AMD EPYC).", "Together these used 12 vCPU-hours."]}}